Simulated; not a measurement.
{"formula": "Ti3SiC2", "space_group": "P6_3/mmc", "property": "relaxed structure and ground state", "method": {"name": "rev-vdW-DF2", "program": "VASP 6.6.1", "in_general": "The crystal is relaxed with density functional theory in VASP, a plane-wave PAW code, using rev-vdW-DF2, a nonlocal van der Waals functional, with spin. DFT starts from a learned potential's guess (PET-MAD or PET-OMat) where that lies near the starting structure, and from the starting structure too where the guess goes far. A few collinear magnetic orders are tried wherever a moment survives, and the relaxation keeps the starting symmetry unless such an order lowers it. All this is at 0 K, for perfectly ordered crystals, without zero-point energy, spin–orbit coupling or a Hubbard U. VASP gives the energies, forces and stresses, and our own optimiser moves the atoms and the cell, with the stress corrected for the finite cutoff."}, "structure": {"cell": {"a": 3.063, "c": 17.643}, "sites": [["Ti", "2a", 0, 0, 0], ["Ti", "4f", "1/3", "2/3", 0.135], ["Si", "2b", 0, 0, 0.25], ["C", "4f", "1/3", "2/3", 0.5723]], "relaxed_in": "rev-vdW-DF2", "starting_structure": "a measured one from the Crystallography Open Database", "before_relaxation": {"space_group": "P6_3/mmc", "cell": {"a": 3.058, "c": 17.623}, "sites": [["Ti", "2a", 0, 0, 0], ["Ti", "4f", "1/3", "2/3", 0.1355], ["Si", "2b", 0, 0, 0.25], ["C", "4f", "1/3", "2/3", 0.5722]]}}, "values": {"volume_Å3_per_atom": 11.95, "density_g_per_cm3": 4.53, "formation_energy_eV_per_atom": -0.907, "band_gap_eV": 0.0, "magnetic_order": "none"}, "measured": ["Measured at an unlisted temperature: a = 3.058 Å and c = 17.623 Å (Kisi et al., Journal of Physics and Chemistry of Solids, 1998; COD 9009647). The relaxed volume is 0.4% larger. In the measured cell, the relaxed fractional coordinates put every atom within 0.01 Å of its measured place."], "notes_on_the_results": {"notes": ["Relaxed Ti₃SiC₂: space group P6_3/mmc, 12 atoms in the primitive cell, 11.95 Å³ per atom, 4.53 g/cm³", "Neighbours: Ti1 has 6 C at 2.18 Å and 12 Ti (6 at 2.97 and 6 at 3.06 Å) [TiC₆ octahedron]. Ti2 has 3 C at 2.09 Å, 3 Si at 2.69 Å and 9 Ti (3 at 2.97 and 6 at 3.06 Å). Si has 6 Ti at 2.69 Å. C has 6 Ti (3 at 2.09 and 3 at 2.18 Å) [CTi₆ octahedron, angles 88 to 94°]. The shortest Si–Si distance is 3.06 Å.", "Formation energy: −0.907 eV per atom, from ω-Ti (space group P6/mmm; rev-vdW-DF2 puts this form 11 meV per atom lower than hcp Ti), Si (space group Fd-3m) and graphite (space group P6_3/mmc).", "Magnetism: no moments. No lower state came from starting with parallel spins.", "Band gap (rev-vdW-DF2): none, so it is a metal. The density of states at the Fermi level, averaged over about 0.1 eV, is 0.32 per eV per atom."]}, "run_times": {"this_calculation": ["VASP, rev-vdW-DF2 single point, 4 runs (12 atoms): from 59 s (36 k-points, spin-polarised, light settings) to 98 s (507 k-points) on 16 vCPUs, summing to 5.6 min.", "The learned potential PET-OMat, finite-difference Hessian to precondition DFT's relaxation, 2 runs (12 atoms): 11 to 13 s each on 4 vCPUs (Intel Xeon).", "VASP, rev-vdW-DF2 relaxation, 2 runs (12 atoms): 3.2 min (200 k-points, 4 steps) and 5.8 min (507 k-points, 3 steps) on 16 vCPUs.", "VASP, rev-vdW-DF2 single point with band energies (12 atoms, 507 k-points, bands at 90 k-points): 3.8 min on 16 vCPUs (Intel Xeon).", "Together these used 4.9 vCPU-hours."]}}